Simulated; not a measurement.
{"formula": "SrMgPaN3", "space_group": "P2_1/m", "property": "effective masses", "method": {"name": "r²SCAN without spin–orbit coupling or phonons, as the bare bands' conductivity masses, averaged over each edge's carriers at 300 K", "program": "The DFT code and BoltzTraP2 26.3.1"}, "notes": ["A carrier's mass is the harmonic mean over directions.", "The distance to the next band is the least at one k-point, among the states within 0.1 eV of the edge.", "In reality an actinide's 5f bands are much changed by spin–orbit coupling and by correlation, which are left out, so the figures for any edge that is made of them are only a rough guide.", "Coordinates of k are in the reciprocal axes of the conventional cell.", "The remaining notes are on the crystal's structure and ground state.", "Few compounds of Pa have been made, so a missing competing phase is likelier than usual.", "The gap in r²SCAN is typically 20 to 30% too narrow, by our tests.", "With spin–orbit coupling a gap in r²SCAN is usually too narrow, so it needn't be nearer the real one than the gap without."], "caution": "Some of these results are doubtful; see the notes after them.", "structure": {"cell": {"a": 6.387, "b": 3.627, "c": 8.922, "beta": 102.19}, "sites": [["Sr", "2e", 0.1444, 0.25, 0.1927], ["Mg", "2e", 0.8365, 0.25, 0.4431], ["Pa", "2e", 0.368, 0.25, 0.8327], ["N", "2e", 0.043, 0.25, 0.6588], ["N", "2e", 0.5473, 0.25, 0.2853], ["N", "2e", 0.707, 0.25, 0.0083]], "relaxed_in": "r²SCAN", "starting_structure": "a calculated one from the Alexandria database"}, "values": {"electron_mass_mₑ": 3.1, "electron_masses_by_direction_mₑ": {"at 3° from a": 2.0, "along b": 3.0, "at 3° from the normal to the ab plane": 8.1}, "electron_density_of_states_mass_mₑ": 5.3, "effective_density_of_conduction_states_at_300_K_per_cm3": 3.1e+20, "conduction_bottom_at": "zone-boundary point k = (0.5, 0, 0)", "distance_to_the_next_conduction_band_eV": 0.0, "hole_mass_mₑ": 2.1, "hole_masses_by_direction_mₑ": {"along b": 0.91, "along c": 3.8, "normal to the bc plane": 14}, "hole_density_of_states_mass_mₑ": 6.8, "effective_density_of_valence_states_at_300_K_per_cm3": 4.5e+20, "valence_top_at": "near k = (0.43, 0.47, −0.51)", "distance_to_the_next_valence_band_eV": 0.0}, "ground_state": {"method": "r²SCAN", "program": "dft", "energy_above_hull_meV_per_atom": 69, "magnetic_order": "none"}, "notes_on_the_results": {"notes": ["HSE06 puts the conduction bottom near k = (0.5, 0.41, 0), so the electrons' masses may differ from these.", "HSE06 puts the valence top at zone-boundary point k = (0, 0, 0.5), so the holes' masses may differ from these."], "on_the_method": {"known_error": "We have no test on bands as narrow as its electrons', whose masses depend strongly on the functional, and whose real carriers often hop as small polarons."}}, "run_times": {"this_property": ["r²SCAN single point with band energies, 2 runs (12 atoms, 48 k-points): 12 s (bands at 1 k-point) and 17 s (bands at 80 k-points) on 4 vCPUs (Intel Xeon).", "r²SCAN single point with band energies, 4 runs (12 atoms, 48 k-points): from 5 s (bands at 277 k-points) to 20 s (bands at 320 k-points) on 16 vCPUs, summing to 52 s.", "BoltzTraP2, band interpolation and Boltzmann transport (12 atoms, 7 bands, 570 irreducible k-points): 7 s on 4 vCPUs (AMD EPYC).", "Together these used 16 vCPU-minutes."]}}